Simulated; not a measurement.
{"material": "amorphous SiO₂/largely crystalline HfO₂ with an oxide layer of Be, at 3.6×10¹⁴ cations/cm²", "family": "thinner and thicker dipole layers between amorphous silica and largely crystalline hafnia", "design": {"dopant": "Be", "codopant": null, "share": 50, "cations": 4}, "added_cations_1e14_per_cm2": {"Be": 3.63}, "method": "Learned potentials made this structure. NEP89 quenched the two films, and PET-MAD relaxed them, and then, with every mass set to 25 u, melted the middle of the stack at 5000 K, held it at 3200 K for 4.5 ps, cooled it to 1400 K in 9 ps and then to 100 K, and relaxed it. r²SCAN at 500 eV (PAW, Γ point, dipole correction) then relaxed it for up to 12 steps, towards 0.12 eV/Å. Atoms tagged 0 stayed where the potentials put them, and those tagged 2 moved as one body. The undoped stacks' and crystalline oxides' values were calculated beforehand in the DFT code, with the same PAW files. A threshold shift is the vacuum step of a blank, which is the same stack with a layer of HfO₂, less this stack's. The blank's layer has as many cations as this one. What HSE06 adds to the blank is taken from a blank with eight. No cell was tested for whether bonds still join the silica to the hafnia.", "check_against_measurements": "At this dose the method failed its check. With La, Al and Y, mean shifts from the blank were 0.165 V off, where predicting no shift gives 0.166, though the three came out in the measured order. From the stack with no layer, which wasn't the check's zero, they were 0.05 V off. The measured values were interpolated or scaled from other doses, and the other elements and quantities are unchecked at this one. No measured shift was compared for Be.", "limits": "There is no silicon channel, gate metal or fixed charge, and the layer was put at the interface by hand. The potentials have no explicit long-range electrostatics. PET-MAD's energies favour large dipoles more than r²SCAN's do, so it probably exaggerates differences between layers. The slab's free faces can set its gap. The melt's height is fixed by an assumed volume for each oxide, which the added thickness mostly repeats.", "note": "This is one small glass. Its step scatters from glass to glass by 0.6 to 1.2 V, depending on the layer, so only the mean of many is a prediction. A state's shares are as the DFT code divides it among the atoms, and another division would give other shares.", "zero_of_the_shifts": "The blank only adds HfO₂ to HfO₂, which should shift nothing, yet its vacuum step lies 0.21 ± 0.05 V from that of the stack with no layer, for an unknown cause. So the zero of these shifts is unsure by about that much, and those from the blank were mostly more negative than the measured ones.", "threshold_shift_of_all_cells_V": {"mean": 0.007, "standard_error": 0.064, "cells": 128, "mean_from_the_stack_with_no_layer": 0.22}, "r2SCAN": {"vacuum_step_hafnia_less_silica_eV": -0.909, "slab_gap_eV": 4.178, "highest_filled_state_shares": {"O": 0.91, "Si": 0.01, "Hf": 0.06, "Be": 0.02}, "lowest_empty_state_shares": {"O": 0.41, "Si": 0.0, "Hf": 0.59, "Be": 0.0}, "threshold_shift_V": -0.478, "largest_force_left_eV_per_angstrom": 0.058, "dopants": {"Be": {"effective_coordination_number": 3.54, "oxygen_bond_angstrom": 1.61, "share_of_its_oxygens_on_Si": 0.17, "share_of_its_oxygens_on_Hf": 1.0}}, "Si_O_Si_bridges": 44, "oxygens_on_one_Si": 8, "O_O_bonds": 0}, "structure_from_the_learned_potentials": {"cell_angstrom": [10.5, 10.5, 27.0], "elements": "O O Si O Si O O O O O Si Si O O O O O O O Si O O Si O O O O O Si O O O O Si O Si O Si O O Si O O O Si O O O Si O Si Si Si Si Si O O O O O O O O O Si Si Si Si O Si O Si O O O Hf O O O O O O O Hf Hf O O O O O Hf Hf O O O O O O Hf Hf O O Hf O Hf O O Hf Hf O Hf Hf O O Hf O Hf O O Hf O O O O O O Hf O Hf O O Hf O O O Hf O Hf Hf O O Hf Hf O O O Be Be O Be O Be", "tags": "11101100100001111100010011001010101110101001101101000000001100000111111121221212111222211121221111211111122112211222122221212222112211121122211211111111", "positions_angstrom": [[2.341, 0.899, 12.841], [10.146, 4.686, 9.556], [1.943, 0.596, 9.649], [2.556, 7.418, 8.823], [10.014, 1.025, 11.702], [8.466, 10.474, 15.575], [2.048, 0.667, 7.996], [3.734, 3.728, 6.063], [1.673, 9.52, 9.965], [0.396, 8.59, 7.779], [4.088, 7.032, 8.473], [5.14, 9.681, 6.944], [4.251, 5.845, 7.385], [9.71, 9.968, 11.979], [4.781, 10.355, 11.71], [7.809, 4.597, 13.023], [0.143, 7.329, 9.979], [2.156, 3.544, 12.313], [7.866, 5.01, 7.674], [4.957, 4.532, 6.747], [5.914, 10.472, 8.145], [8.202, 0.037, 9.381], [1.022, 4.642, 8.636], [4.654, 8.32, 7.683], [6.203, 1.568, 10.322], [6.44, 8.881, 10.311], [7.579, 8.41, 7.974], [7.849, 2.363, 8.413], [9.562, 2.643, 14.487], [9.134, 9.117, 5.902], [8.78, 1.899, 11.043], [1.551, 3.405, 7.724], [7.256, 4.204, 10.112], [1.189, 8.236, 9.127], [6.996, 9.564, 12.866], [10.061, 5.959, 10.566], [4.999, 7.873, 12.198], [7.139, 3.821, 8.493], [3.247, 5.93, 11.885], [9.204, 5.132, 5.531], [2.072, 4.911, 11.495], [6.347, 9.361, 5.868], [3.873, 10.435, 6.271], [2.118, 4.799, 9.847], [5.864, 9.174, 11.815], [7.524, 7.031, 5.787], [5.856, 5.493, 11.826], [0.746, 1.293, 10.582], [2.306, 0.413, 6.412], [3.413, 1.191, 10.003], [7.704, 5.474, 6.125], [7.001, 9.549, 8.969], [0.225, 5.644, 5.918], [2.143, 3.384, 6.183], [7.676, 8.526, 6.349], [5.615, 3.677, 7.964], [6.231, 4.824, 5.718], [2.024, 1.841, 5.679], [4.814, 6.64, 9.827], [6.536, 5.028, 15.538], [0.423, 7.21, 5.462], [0.58, 5.734, 7.512], [1.295, 9.807, 5.747], [1.266, 4.502, 5.354], [0.193, 8.676, 6.187], [4.687, 6.508, 11.441], [7.352, 5.025, 11.524], [7.764, 1.527, 9.83], [8.607, 6.117, 11.256], [3.086, 2.342, 12.949], [4.443, 2.432, 12.032], [4.735, 1.273, 10.956], [9.307, 6.89, 19.812], [5.489, 2.718, 16.578], [7.557, 9.642, 21.585], [5.81, 8.353, 21.206], [2.642, 3.027, 17.049], [2.311, 4.37, 19.622], [3.89, 8.238, 17.664], [4.061, 1.96, 21.644], [9.928, 1.444, 13.386], [7.869, 2.691, 14.666], [8.414, 7.477, 14.181], [9.313, 3.111, 21.21], [0.558, 0.526, 20.111], [5.815, 4.361, 19.625], [0.563, 1.96, 21.639], [3.543, 2.527, 14.466], [9.525, 7.933, 16.512], [7.683, 3.104, 17.594], [9.308, 8.354, 21.204], [9.141, 9.64, 17.452], [4.054, 9.644, 21.58], [7.558, 7.202, 21.632], [2.887, 8.192, 14.059], [0.478, 10.458, 17.949], [3.096, 6.133, 15.946], [7.682, 5.653, 17.9], [7.559, 5.771, 20.105], [7.192, 1.503, 16.317], [5.625, 0.227, 16.024], [10.28, 3.91, 13.844], [7.67, 6.942, 16.168], [7.567, 0.434, 17.993], [2.297, 9.554, 17.523], [4.056, 7.204, 21.631], [4.059, 4.399, 21.577], [2.429, 4.884, 17.381], [3.814, 1.67, 16.237], [0.554, 9.645, 21.576], [4.057, 5.773, 20.105], [5.628, 9.268, 17.466], [0.749, 6.653, 14.635], [7.563, 1.958, 21.646], [4.059, 0.526, 20.118], [0.56, 4.4, 21.573], [1.98, 9.827, 14.054], [5.813, 9.612, 19.627], [2.31, 6.892, 19.808], [5.813, 3.108, 21.212], [2.312, 1.64, 19.823], [5.691, 7.496, 16.244], [5.808, 6.886, 19.815], [1.589, 8.17, 16.367], [2.306, 9.616, 19.622], [9.311, 4.365, 19.622], [2.312, 3.112, 21.208], [5.812, 1.637, 19.83], [8.773, 9.488, 13.752], [2.514, 0.16, 15.773], [9.31, 1.64, 19.826], [7.56, 0.523, 20.119], [4.312, 5.511, 17.961], [9.928, 2.655, 16.1], [7.465, 8.419, 17.662], [2.308, 8.356, 21.201], [0.536, 5.295, 17.909], [6.064, 4.42, 17.413], [0.558, 5.775, 20.1], [7.563, 4.398, 21.58], [9.303, 9.615, 19.625], [9.355, 4.22, 17.342], [9.745, 5.791, 13.815], [0.559, 7.204, 21.628], [9.052, 5.34, 15.698], [0.571, 5.6, 11.848], [0.274, 7.933, 15.558], [4.252, 6.954, 16.735], [0.163, 9.19, 14.458], [7.225, 4.162, 14.422], [3.965, 0.358, 17.989], [2.265, 7.165, 15.088]]}, "structure_after_r2SCAN": {"cell_angstrom": [10.5, 10.5, 27.0], "elements": "O O Si O Si O O O O O Si Si O O O O O O O Si O O Si O O O O O Si O O O O Si O Si O Si O O Si O O O Si O O O Si O Si Si Si Si Si O O O O O O O O O Si Si Si Si O Si O Si O O O Hf O O O O O O O Hf Hf O O O O O Hf Hf O O O O O O Hf Hf O O Hf O Hf O O Hf Hf O Hf Hf O O Hf O Hf O O Hf O O O O O O Hf O Hf O O Hf O O O Hf O Hf Hf O O Hf Hf O O O Be Be O Be O Be", "tags": "11101100100001111100010011001010101110101001101101000000001100000111111121221212111222211121221111211111122112211222122221212222112211121122211211111111", "positions_angstrom": [[2.435, 0.931, 12.652], [10.152, 4.653, 9.541], [2.026, 0.562, 9.626], [2.556, 7.418, 8.823], [10.133, 1.011, 11.577], [8.727, 10.42, 15.357], [2.048, 0.667, 7.996], [3.734, 3.728, 6.063], [1.702, 9.504, 9.975], [0.396, 8.59, 7.779], [4.088, 7.032, 8.473], [5.14, 9.681, 6.944], [4.251, 5.845, 7.385], [9.84, 9.94, 11.786], [4.873, 10.367, 11.811], [7.981, 4.575, 12.885], [0.128, 7.342, 9.949], [2.215, 3.576, 12.198], [7.866, 5.01, 7.674], [4.957, 4.532, 6.747], [5.914, 10.472, 8.145], [8.242, 0.013, 9.332], [1.022, 4.642, 8.636], [4.654, 8.32, 7.683], [6.29, 1.493, 10.327], [6.446, 8.896, 10.307], [7.579, 8.41, 7.974], [7.849, 2.363, 8.413], [9.784, 2.592, 14.315], [9.134, 9.117, 5.902], [8.878, 1.888, 10.974], [1.551, 3.405, 7.724], [7.256, 4.183, 10.09], [1.189, 8.236, 9.127], [7.151, 9.562, 12.81], [10.051, 5.965, 10.494], [5.152, 7.84, 12.215], [7.139, 3.821, 8.493], [3.286, 5.974, 11.848], [9.204, 5.132, 5.531], [2.126, 4.957, 11.423], [6.347, 9.361, 5.868], [3.873, 10.435, 6.271], [2.155, 4.848, 9.786], [5.956, 9.173, 11.838], [7.524, 7.031, 5.787], [5.895, 5.454, 11.823], [0.843, 1.336, 10.476], [2.306, 0.413, 6.412], [3.541, 1.046, 9.938], [7.704, 5.474, 6.125], [7.001, 9.549, 8.969], [0.225, 5.644, 5.918], [2.143, 3.384, 6.183], [7.676, 8.526, 6.349], [5.615, 3.677, 7.964], [6.231, 4.824, 5.718], [2.024, 1.841, 5.679], [4.844, 6.659, 9.824], [6.767, 4.996, 15.347], [0.423, 7.21, 5.462], [0.58, 5.734, 7.512], [1.295, 9.807, 5.747], [1.266, 4.502, 5.354], [0.193, 8.676, 6.187], [4.755, 6.508, 11.44], [7.393, 5.04, 11.462], [7.829, 1.5, 9.801], [8.582, 6.168, 11.107], [3.151, 2.376, 12.803], [4.497, 2.478, 11.877], [4.816, 1.223, 10.934], [9.574, 6.82, 19.552], [5.754, 2.664, 16.241], [7.824, 9.572, 21.326], [6.076, 8.283, 20.946], [2.979, 2.966, 16.896], [2.578, 4.3, 19.362], [4.142, 8.171, 17.413], [4.328, 1.89, 21.385], [10.129, 1.379, 13.237], [8.102, 2.645, 14.475], [8.625, 7.412, 13.979], [9.58, 3.041, 20.95], [0.825, 0.456, 19.852], [6.082, 4.291, 19.366], [0.83, 1.89, 21.379], [3.636, 2.55, 14.308], [9.779, 7.849, 16.296], [7.91, 3.023, 17.369], [9.574, 8.284, 20.944], [9.406, 9.564, 17.208], [4.321, 9.574, 21.32], [7.825, 7.132, 21.373], [3.067, 8.151, 13.796], [0.74, 10.386, 17.687], [3.363, 6.074, 15.675], [7.915, 5.57, 17.674], [7.826, 5.7, 19.846], [7.437, 1.427, 16.091], [5.878, 0.156, 15.77], [10.467, 3.854, 13.644], [7.888, 6.876, 15.958], [7.824, 0.354, 17.748], [2.56, 9.487, 17.266], [4.323, 7.134, 21.372], [4.326, 4.329, 21.318], [2.693, 4.827, 17.122], [4.072, 1.61, 15.997], [0.821, 9.575, 21.317], [4.324, 5.703, 19.846], [5.877, 9.201, 17.214], [0.987, 6.574, 14.433], [7.83, 1.888, 21.387], [4.326, 0.456, 19.858], [0.827, 4.33, 21.314], [2.175, 9.784, 13.818], [6.08, 9.542, 19.368], [2.576, 6.822, 19.548], [6.08, 3.038, 20.953], [2.578, 1.57, 19.564], [5.93, 7.459, 15.984], [6.075, 6.816, 19.556], [1.835, 8.103, 16.13], [2.573, 9.546, 19.362], [9.578, 4.295, 19.363], [2.579, 3.042, 20.948], [6.079, 1.567, 19.571], [8.984, 9.421, 13.565], [2.79, 0.088, 15.521], [9.576, 1.57, 19.566], [7.827, 0.453, 19.859], [4.571, 5.47, 17.703], [10.187, 2.588, 15.908], [7.714, 8.354, 17.421], [2.575, 8.286, 20.942], [0.8, 5.209, 17.648], [6.293, 4.321, 17.186], [0.825, 5.705, 19.84], [7.83, 4.328, 21.321], [9.57, 9.545, 19.366], [9.595, 4.146, 17.151], [9.945, 5.742, 13.676], [0.826, 7.134, 21.368], [9.272, 5.256, 15.518], [0.608, 5.624, 11.748], [0.519, 7.864, 15.339], [4.506, 6.886, 16.48], [0.379, 9.112, 14.241], [7.444, 4.108, 14.266], [4.23, 0.297, 17.732], [2.5, 7.109, 14.849]]}, "run_times": ["melt and quench of 2 cells with the learned potential PET-MAD, 64 runs (152 atoms): 2,042 to 4,110 s each on 4 vCPUs (AMD EPYC, Intel Xeon).", "r²SCAN relaxation, 128 runs (152 atoms): 95 to 919 s each on 16 vCPUs (AMD EPYC, Intel Xeon).", "HSE06 single point, 4 runs (152 atoms): 384 to 696 s each on 16 vCPUs (AMD EPYC, Intel Xeon)."]}